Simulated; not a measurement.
{"formula": "GaAlAs2", "space_group": "P-4m2", "property": "piezoelectric response", "method": {"name": "r²SCAN, from the Berry phases and stresses of strained cells, the Born charges and the vibrations at Γ, at 0 K", "program": "dft", "known_error": "In our tests of r²SCAN on three crystals like wurtzite, d₃₃ was 2 to 20% from the measured one, and a soft crystal's coefficients, or those whose electrons' and atoms' parts largely cancel, can be much further off."}, "notes": ["The coefficients are the independent ones of one domain, in Voigt's notation, with x along a and y in the plane of a and b. e is for a held strain, and d for a free crystal.", "The remaining notes are on the crystal's structure and ground state.", "The gap in r²SCAN is typically 20 to 30% too narrow, by our tests."], "caution": "Some of these results are doubtful; see the notes after them.", "values": {"largest_longitudinal_e_C_per_m2": 0.17, "largest_longitudinal_d_pC_per_N": 1.5, "largest_shear_d_pC_per_N": 2.6, "size_of_hydrostatic_d_pC_per_N": 0.0, "largest_longitudinal_g_mV_m_per_N": 14.1, "largest_thickness_coupling_k2_percent": 0.2, "largest_shear_thickness_coupling_k2_percent": 0.4, "largest_clamped_film_e31f_C_per_m2": 0.15, "largest_harvesting_figure_GPa": 0.2, "e_C_per_m2": {"e15": 0.15, "e31": 0.14}, "d_pC_per_N": {"d15": 2.6, "d31": 1.2}, "elastic_constants_GPa": {"C11": 144, "C12": 25.8, "C13": 53.0, "C33": 117, "C44": 58.8, "C66": 32.1}}, "structure": {"cell": {"a": 4.014, "c": 5.667}, "sites": [["Ga", "1a", 0, 0, 0], ["Al", "1c", 0.5, 0.5, 0.5], ["As", "2g", 0, 0.5, 0.2506]], "relaxed_in": "r²SCAN", "starting_structure": "a calculated one from the Open Quantum Materials Database"}, "ground_state": {"method": "r²SCAN", "program": "dft", "energy_above_hull_meV_per_atom": 4, "magnetic_order": "none"}, "notes_on_the_results": {"notes": ["The longitudinal e is largest in size along (x, y, z) = (0.82, 0.00, 0.58), at +0.17 C/m². Of that, +0.85 comes from the electrons with the atoms held, and −0.68 from the atoms' shifts.", "A plate's most nearly longitudinal thickness vibration has a coupling k² of up to 0.2%, with the plate's normal along (x, y, z) = (0.82, 0.00, 0.58). Along it, the static permittivity with the cell held is 11.7, and the stiffness against stretching is 153 GPa. A shear thickness vibration's k² is up to 0.4%, with the normal along a.", "In a film that its substrate holds in the plane, the transverse coefficient e₃₁,f, which is the charge on its faces for a stretch in the plane, is up to 0.15 C/m² in size, with the film's normal along the lattice's [110]. The harvesting figure e₃₁,f²/ε is up to 0.2 GPa, with the normal along the lattice's [110], where the film's relative permittivity is 11.7.", "In size, the largest longitudinal d is 1.5 pC/N, along (x, y, z) = (0.82, 0.00, 0.58). The largest voltage coefficient g of a plate with electrodes on its faces, which is d over the free crystal's permittivity, both along its normal, is 14.1 mV m/N, along (x, y, z) = (0.82, 0.00, 0.58). The largest shear coefficient of any cut is 2.6 pC/N in size, with the field along a, and the shear in a plane that contains the field. The crystal isn't polar, so an equal pressure on all sides gives no polarisation.", "The electrons' and the atoms' parts largely cancel, so e and the figures that follow from it are rough."]}, "run_times": {"this_property": ["r²SCAN DFPT Γ-point phonons, permittivity and Born charges with their ground state (4 atoms, 150 k-points, 1,152-point k-mesh for the field's response in a reduced basis): 2.3 min on 4 vCPUs (AMD EPYC).", "r²SCAN single point with Berry-phase polarisation, 5 runs (4 atoms, 384 k-points): 23 to 39 s each on 4 vCPUs (AMD EPYC), summing to 2.6 min.", "Together these used 20 vCPU-minutes."]}}